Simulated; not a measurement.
{"formula": "BaZn2F6", "space_group": "C2/m", "property": "elastic stiffness", "method": {"name": "r²SCAN, from the stresses under strains of about 1% with the atoms relaxed, at 0 K", "program": "dft", "known_error": "In our tests of r²SCAN on semiconductors and insulators without moments, the bulk modulus was typically 6% from the measured one (167 crystals), and the shear modulus 4%, mostly too high (57)."}, "notes": ["The constants are the independent ones, in Voigt's notation, with x along a and y in the plane of a and b.", "The first three moduli are a polycrystal's, as Hill's means of Reuss's and Voigt's bounds, and they give the sound speeds and the Debye temperature. The hydrostatic bulk modulus is a single crystal's, in the limit of zero pressure. The minimum conductivity is Cahill's estimate of what vibrations alone would carry in the same solid fully disordered, at high temperature, and isn't the crystal's.", "An elastically stable crystal can still have unstable vibrations.", "The remaining notes are on the crystal's structure and ground state.", "The gap of a halide in r²SCAN is typically 25 to 35% too narrow, by our tests."], "caution": "The crystal's structure or ground state is in some doubt; see the notes after the results.", "values": {"bulk_modulus_GPa": 55.6, "shear_modulus_GPa": 20.1, "young_modulus_GPa": 53.9, "poisson_ratio": 0.34, "elastically_stable": true, "elastic_constants_GPa": {"C11": 74.6, "C12": 36.2, "C13": 50.0, "C22": 94.0, "C23": 37.7, "C33": 103, "C44": 22.7, "C55": 32.0, "C66": 11.1, "C15": 11.4, "C25": 15.2, "C35": -9.2, "C46": 4.5}, "density_g_per_cm3": 4.43, "hydrostatic_bulk_modulus_GPa": 53.5, "bulk_modulus_bounds_GPa": [53.5, 57.7], "shear_modulus_bounds_GPa": [17.3, 23.0], "universal_anisotropy_index": 1.7, "bulk_over_shear_modulus": 2.76, "young_moduli_along_x_y_z_GPa": [41.3, 67.5, 55.6], "linear_compressibilities_along_x_y_z_per_TPa": [9.66, 7.22, 1.8], "longitudinal_sound_speed_km_per_s": 4.31, "transverse_sound_speed_km_per_s": 2.13, "mean_sound_speed_km_per_s": 2.39, "debye_temperature_K": 283, "minimum_lattice_thermal_conductivity_W_per_m_K": 0.75}, "structure": {"cell": {"a": 10.124, "b": 4.143, "c": 7.699, "beta": 117.62}, "sites": [["Ba", "2a", 0, 0, 0], ["Zn", "4i", 0.1722, 0, 0.5839], ["F", "4i", 0.0152, 0, 0.6737], ["F", "4i", 0.2901, 0, 0.4247], ["F", "4i", 0.3289, 0, 0.8571]], "relaxed_in": "r²SCAN", "starting_structure": "a calculated one from the Alexandria database"}, "ground_state": {"method": "r²SCAN", "program": "dft", "energy_above_hull_meV_per_atom": 52, "magnetic_order": "none"}, "notes_on_the_results": {"notes": ["The remaining notes are on the crystal's structure and ground state.", "Another structure of this formula, one from Alexandria in space group P-31m, lies 28 meV per atom below the crystal."]}, "run_times": {"this_property": ["r²SCAN relaxation in a fixed cell for the elastic constants, 9 runs (9 atoms, 120 k-points): from 8 s (5 steps) to 20 s (4 steps) on 16 vCPUs (Intel Xeon), summing to 1.8 min."]}}